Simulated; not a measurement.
{"formula": "Pb3MgTa2O9", "space_group": "P-3m1", "property": "refractive index and optical absorption", "method": {"name": "r²SCAN by independent particles, moved to HSE06's gap, without excitons, local fields, phonons or spin–orbit coupling", "program": "dft", "known_error": "In our tests on 54 crystals with direct gaps over 1.2 eV, it missed the refractive index measured below the gap by 3% on average, while Abbe numbers were about a quarter too high, and absorption near the edge was often only half the measured."}, "notes": ["The onsets share the error of HSE06's gap. In our tests on 25 oxides of early transition metals to which it gave 2 to 4 eV, HSE06 missed the measured gap, mostly an edge of absorption, by 0.4 eV on average, and was usually too wide.", "The remaining notes are on the crystal's structure and ground state.", "In a wide-gap oxide of Ti, V, Nb, Ta, Mo or W, the gap in r²SCAN is typically 0 to 15% below the measured edge of absorption, by our tests.", "With spin–orbit coupling a gap in r²SCAN is usually too narrow, so it needn't be nearer the real one than the gap without."], "caution": "Some of these results are doubtful; see the notes after them.", "values": {"refractive_index_at_long_wavelengths": 2.4, "electronic_permittivity": 5.76, "refractive_index_at_589_nm": 2.5, "refractive_index_at_589_nm_by_polarisation": {"across c": 2.5, "along c": 2.49}, "birefringence_at_long_wavelengths": 0.009, "birefringence_at_589_nm": 0.011, "abbe_number": 20, "onset_of_direct_absorption_at_1_per_μm_eV": 3.76, "onset_above_band_gap_eV": 0.01, "onset_of_direct_absorption_at_10_per_μm_eV": 4.54, "direct_absorption_at_589_nm_per_μm": 0, "efficiency_of_an_ideal_solar_cell_0.5_μm_thick_by_direct_absorption_percent": 0.4}, "measured": ["Measured on Pb3MgTa2O9 (cubic perovskite, Pm-3m): refractive index 2.475 (single crystal)."], "structure": {"cell": {"a": 5.688, "c": 6.991}, "sites": [["Pb", "1a", 0, 0, 0], ["Pb", "2d", "1/3", "2/3", 0.347], ["Mg", "1b", 0, 0, 0.5], ["Ta", "2d", "1/3", "2/3", 0.8239], ["O", "3e", 0.5, 0, 0], ["O", "6i", 0.1701, 0.8299, 0.6719]], "relaxed_in": "r²SCAN", "starting_structure": "a calculated one from the Open Quantum Materials Database"}, "ground_state": {"method": "r²SCAN", "program": "dft", "energy_above_hull_meV_per_atom": 37, "magnetic_order": "none"}, "notes_on_the_results": {"notes": ["Every transition is moved up by 0.57 eV, which makes the least direct gap 3.74 eV, as in HSE06. That is also its band gap.", "The transition across r²SCAN's least direct gap, at L, is allowed: its Kane energy 2|p|²/m is 3.92 eV, as a mean over polarisations (3.9 across c and 4.0 along c).", "Up to 11 eV, the mean ε₂, smoothed by 0.1 eV, has peaks of 10 at 5.8 eV, 9.6 at 7.4 eV and 5.0 at 10.5 eV.", "Spin–orbit coupling, which is left out, narrows the least direct gap by 0.39 eV, and may move the onsets by as much."]}, "run_times": {"this_property": ["HSE06 single point with band energies (15 atoms, 36 k-points, bands at 2 k-points): 19 s on 16 vCPUs (Intel Xeon).", "r²SCAN single point with independent-particle optics (15 atoms, 100 k-points, 120 bands, k·p interpolation between the k-points): 86 s on 4 vCPUs (Intel Xeon).", "r²SCAN single point with independent-particle optics (15 atoms, 100 k-points, 1 k-point for the optics, 34 empty bands): 17 s on 4 vCPUs (Intel Xeon).", "Together these used 12 vCPU-minutes."]}}